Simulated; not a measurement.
{"fragment": "CHN(CH)CHCHN", "formula": "C4H4N2", "face": "CoSi₂(110)", "about": "Part of a network of reactions for the thermal atomic layer deposition of CoSi2 on itself. The slab was cut from the crystal at rev-vdW-DF2's lattice (a = 5.349 Å), and is 7.6 Å thick, with its lowest 60% of atoms held and Co and Si outermost. In rev-vdW-DF2 its surface energy is 16% above that of the lowest face that was tried, (111), at chemical potentials midway between those of the film's equilibria with its two neighbouring solids. In rev-vdW-DF2's tests of this slab with Cl, CO and an adatom, a finer k-mesh than the energies' moved an energy of adsorption by up to 0.03 eV (1.8%), a wider cell (where the site was the same) by 0.02 eV (1.3%), and more held layers by 0.03 eV (1.8%), where the percentages are of those energies' mean size.", "method": "Plane-wave PAW DFT. rev-vdW-DF2 made the structures and vibrations, from starts that learned potentials proposed, and r²SCAN+rVV10, optB88-vdW and RPBE are single points on those structures. optB88-vdW is close kin to rev-vdW-DF2, so their agreement shows little, and RPBE has no dispersion, so it binds large fragments too weakly. A star marks what is adsorbed. Each fragment is alone in its cell on a clean face, where a film that grows is crowded and rough. Energies are electronic, with no zero-point energy unless they say so. The slab is Co30Si60, with its lowest 54 atoms held, in a cell of 1.21 nm² by 25 Å, with a dipole correction. Its k-mesh is 2×2 shifted for structures and 3×3 shifted for energies, which are extrapolated from a Gaussian smearing of 0.2 eV. Each energy had a search for lower electronic states. rev-vdW-DF2's also tested for a magnet, and the other methods have spin only where it found one. Free molecules and solids were relaxed in rev-vdW-DF2 too, in cells and meshes of their own, and each method has one cutoff for them and the slab. Atoms count as bonded within 1.22 times the sum of their covalent radii plus 0.1 Å, and hollows of different stacking aren't told apart. Wavenumbers are with the slab held still, so by the reduced mass the stretch of a bond to one of its atoms is too low, by up to about half where that atom is much the lighter.", "search": "The learned potential PET-MAD relaxed 112 starts, which were made by docking it at random sites. It then tried 96 changes to the lowest. Another learned potential relaxed 144 more starts. DFT relaxed 3 of the proposed structures.", "known_errors": ["Against 9 binding energies of H, O and small molecules on Ru, Rh and Ir, derived from measurements, the mean absolute error was 0.33 eV (29% of the mean size) in rev-vdW-DF2, 0.49 (43%) in r²SCAN+rVV10, 0.33 (29%) in optB88-vdW and 0.29 (25%) in RPBE. In rev-vdW-DF2, all of them were too strong. RPBE's error is mostly that of NH₃ and two alkanes, which it binds too weakly or not at all. In rev-vdW-DF2, 7 differences between them of over 0.2 eV (0.61 on average) were 25% off, and 100% had the right sign. So rev-vdW-DF2 missed our pass mark (0.2 eV and 25%, with differences under 50% off and 85% right in sign). Trends between faces are barely tested. No measured case had a halogen, a precursor or a large ligand, or was on Mo or a compound.", "A random 75 early fragments were searched again, about three times as hard and from another seed. In rev-vdW-DF2 that found a state over 0.1 eV lower (3% of a mean formation energy) in 6 of them, by at most 0.8 eV. The larger ones among them had had about 50 to 65 starts on PET-MAD, where later ones have 112."], "first_starts_that_became_something_else_on_PET-MAD": {"cyclo[CHCHN(CHCHN)]*": 7, "cyclo[CHCHN(CH)CHN]*": 6, "cyclo[CH(N(CH)2)CHN]*": 4, "cyclo[CH(CHN)CHN(CH)]*": 3, "others": 8}, "formation_energy_eV": {"reaction": "4 CH4(g) + 2 NH3(g) → CHN(CH)CHCHN* + 9 H2(g)", "rev-vdW-DF2": 5.37, "r²SCAN+rVV10": 5.96, "optB88-vdW": 5.27, "RPBE": 7.47, "range": "2.20 eV, 37% of their mean size (0.69 eV without RPBE)", "signs": "agree"}, "in_rev-vdW-DF2": {"bonded": "C to 1 Co and 1 Si (×2); N to 2 Si", "bonds_to_the_slab_Å": {"C1–Si(s)": [1.85], "C1–Co(s)": [2.18], "C4–Si(s)": [1.85], "C4–Co(s)": [2.17], "N10–Si(s)": [1.77, 1.77]}, "own_bonds_Å": {"C1–N3": 1.39, "N3–C4": 1.39, "N3–C6": 1.44, "C6–C8": 1.34, "C8–N10": 1.4}, "bader_charge_e": -2.87, "bader_charges_e": {"C1": -0.41, "N3": -1.11, "C4": -0.41, "C6": 0.27, "C8": 0.39, "N10": -1.82}, "work_function_eV": {"clean": 5.09, "with_it": 4.42}, "d_band_centre_of_the_bonded_atoms_when_clean_eV": -1.17, "largest_move_of_a_slab_atom_Å": 0.14, "wavenumbers_cm-1": "155 163 244 259 306 352 400 410 514 544 576 652 665 695 754 773 899 943 1072 1116 1162 1201 1297 1314 1328 1595 2958 2961 3032 3087", "poses_and_their_eV_above_it_on_the_structures_mesh": [["C to 1 Co and 1 Si (×2); N to 2 Si", 0.0], ["C to 2 Si; C to 1 Co and 1 Si; C to 1 Co (×2); N to 1 Co and 2 Si", 0.05], ["C to 2 Si; C to 1 Co; N to 2 Si", 0.16]], "structure_Å": "C1 0.00 0.00 1.43; H2 -0.74 -0.22 2.21; N3 1.03 0.80 1.92; C4 2.32 0.81 1.43; H5 3.04 1.12 2.21; C6 0.68 1.77 2.92; H7 0.78 1.48 3.97; C8 0.27 2.97 2.49; H9 0.00 3.77 3.20; N10 0.18 3.24 1.12; Co(s) -1.64 0.40 0.06; Si(s) 0.24 -1.15 -0.01; Co(s) 3.35 2.15 0.05; Si(s) 2.87 -0.23 -0.01; Si(s) -1.01 2.61 -0.03; Si(s) 1.49 3.49 -0.04"}, "run_times": ["a search for a fragment's poses with the learned potential PET-MAD (100 atoms): 1,227 s on 16 vCPUs (Intel Xeon).", "relaxations with a learned potential, and not DFT (100 atoms): 35 s on one shared H100.", "rev-vdW-DF2 relaxation of a slab, 4 runs (90 to 100 atoms): 25 to 143 s each on 16 vCPUs (AMD EPYC, Intel Xeon).", "rev-vdW-DF2 single point on a slab, with a search for lower electronic states, 4 runs (90 to 100 atoms): 59 to 732 s each on 16 vCPUs (AMD EPYC, Intel Xeon).", "r²SCAN+rVV10 single point on a slab, with a search for lower electronic states, 2 runs (90 to 100 atoms): 132 to 352 s each on 16 vCPUs (AMD EPYC, Intel Xeon).", "optB88-vdW single point on a slab, with a search for lower electronic states, 2 runs (90 to 100 atoms): 113 to 154 s each on 16 vCPUs (Intel Xeon).", "RPBE single point on a slab, with a search for lower electronic states, 2 runs (90 to 100 atoms): 38 to 47 s each on 16 vCPUs (AMD EPYC, Intel Xeon).", "rev-vdW-DF2 force constants of an adsorbate by finite differences in the DFT code, 2 runs (100 atoms): 417 to 516 s each on 16 vCPUs (AMD EPYC)."]}